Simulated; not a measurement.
{"series": "The ions of Rh(allyl)(CO)ₙ, in the gas", "what_changes": "the number of CO ligands, n", "about": "These values are gathered from the members' own records, and the series may have further members that aren't given here. A pair of members is compared in the methods that have both. The methods disagree on it if two put it in opposite orders, each by more than any stated margin, and it's otherwise too close to tell if one is within that margin. Signs are counted likewise. A percentage is null where the mean size is within the margin. Agreement between methods doesn't show that they're right.", "quantities": [{"quantity": "the vertical ionisation energy, in eV", "methods_and_checks": ["Single points in PySCF, in a triple-zeta basis with diffuse functions (quadruple zeta for CCSD(T)), on ωB97X-D3(BJ) structures, with a shared spin–orbit shift and, unless the value is vertical, zero-point energy. A member may never have been made. The check that follows covers only the members that are marked as within it. On 24 measured vertical ionisation energies of transition metals' compounds (d⁰ and d¹⁰ halides and oxides, metallocenes and two carbonyls), ωB97M-V is off by a mean of 0.22 eV (2.3%), which passes the limit of 5% that was set beforehand, as do its trends."], "members": [{"member": "Rh(allyl)", "ωB97M-V": 6.93, "PBE0-D3(BJ)": 6.92, "r²SCAN-D4": 6.97, "B2GP-PLYP-D3(BJ)": 7.14, "CCSD(T)": 7.11}, {"member": "Rh(allyl)(CO)", "ωB97M-V": 7.5, "PBE0-D3(BJ)": 7.55, "r²SCAN-D4": 7.64, "B2GP-PLYP-D3(BJ)": 7.8, "CCSD(T)": 7.69}, {"member": "Rh(allyl)(CO)2", "ωB97M-V": 7.98, "PBE0-D3(BJ)": 8.03, "r²SCAN-D4": 8.16, "B2GP-PLYP-D3(BJ)": 8.31, "CCSD(T)": 8.16}, {"member": "Rh(allyl)(CO)3", "ωB97M-V": 7.93, "PBE0-D3(BJ)": 8.0, "r²SCAN-D4": 8.08, "B2GP-PLYP-D3(BJ)": 8.31}], "agreement": {"margin": 0.05, "all methods": {"on_each_member's_sign": {"agree": 4, "disagree": 0}, "on_each_pair's_order": {"agree": 5, "disagree": 0, "too_close_to_tell": 1}}, "PBE0-D3(BJ) against ωB97M-V": {"on_each_member's_sign": {"agree": 4, "disagree": 0}, "on_each_pair's_order": {"agree": 5, "disagree": 0, "too_close_to_tell": 1}, "mean_difference": 0.04, "mean_absolute_difference_as_percent_of_the_mean_size": 0.6, "mean_absolute_difference_in_changes_between_members_as_percent_of_their_mean_size": 6.7}, "r²SCAN-D4 against ωB97M-V": {"on_each_member's_sign": {"agree": 4, "disagree": 0}, "on_each_pair's_order": {"agree": 5, "disagree": 0, "too_close_to_tell": 1}, "mean_difference": 0.127, "mean_absolute_difference_as_percent_of_the_mean_size": 1.7, "mean_absolute_difference_in_changes_between_members_as_percent_of_their_mean_size": 12.0}, "B2GP-PLYP-D3(BJ) against ωB97M-V": {"on_each_member's_sign": {"agree": 4, "disagree": 0}, "on_each_pair's_order": {"agree": 5, "disagree": 0, "too_close_to_tell": 1}, "mean_difference": 0.305, "mean_absolute_difference_as_percent_of_the_mean_size": 4.0, "mean_absolute_difference_in_changes_between_members_as_percent_of_their_mean_size": 15.1}, "CCSD(T) against ωB97M-V": {"on_each_member's_sign": {"agree": 3, "disagree": 0}, "on_each_pair's_order": {"agree": 3, "disagree": 0}, "mean_difference": 0.183, "mean_absolute_difference_as_percent_of_the_mean_size": 2.5, "mean_absolute_difference_in_changes_between_members_as_percent_of_their_mean_size": 1.0}}}, {"quantity": "the adiabatic ionisation energy, in eV", "methods_and_checks": ["Single points in PySCF, in a triple-zeta basis with diffuse functions (quadruple zeta for CCSD(T)), on ωB97X-D3(BJ) structures, with a shared spin–orbit shift and, unless the value is vertical, zero-point energy. A member may never have been made. Each ion has the lowest form that any start reached. Other isomers weren't searched for, and may lie lower. The check that follows covers only the members that are marked as within it. On 23 measured adiabatic ionisation energies of transition metals' compounds (small oxides, carbonyls, Cp compounds and three monofluorides), ωB97M-V is off by a mean of 0.22 eV (2.9%), which passes the limit of 5% that was set beforehand, as do its trends."], "members": [{"member": "Rh(allyl)", "ωB97M-V": 6.83, "PBE0-D3(BJ)": 6.86, "r²SCAN-D4": 6.93, "B2GP-PLYP-D3(BJ)": 7.13, "CCSD(T)": 7.04}, {"member": "Rh(allyl)(CO)", "ωB97M-V": 7.26, "PBE0-D3(BJ)": 7.38, "r²SCAN-D4": 7.53, "B2GP-PLYP-D3(BJ)": 7.65, "CCSD(T)": 7.5}, {"member": "Rh(allyl)(CO)2", "ωB97M-V": 7.7, "PBE0-D3(BJ)": 7.88, "r²SCAN-D4": 8.06, "B2GP-PLYP-D3(BJ)": 8.16, "CCSD(T)": 7.97}, {"member": "Rh(allyl)(CO)3", "ωB97M-V": 7.28, "PBE0-D3(BJ)": 7.44, "r²SCAN-D4": 7.59, "B2GP-PLYP-D3(BJ)": 7.77}], "agreement": {"margin": 0.05, "all methods": {"on_each_member's_sign": {"agree": 4, "disagree": 0}, "on_each_pair's_order": {"agree": 5, "disagree": 0, "too_close_to_tell": 1}}, "PBE0-D3(BJ) against ωB97M-V": {"on_each_member's_sign": {"agree": 4, "disagree": 0}, "on_each_pair's_order": {"agree": 5, "disagree": 0, "too_close_to_tell": 1}, "mean_difference": 0.123, "mean_absolute_difference_as_percent_of_the_mean_size": 1.7, "mean_absolute_difference_in_changes_between_members_as_percent_of_their_mean_size": 18.6}, "r²SCAN-D4 against ωB97M-V": {"on_each_member's_sign": {"agree": 4, "disagree": 0}, "on_each_pair's_order": {"agree": 5, "disagree": 0, "too_close_to_tell": 1}, "mean_difference": 0.26, "mean_absolute_difference_as_percent_of_the_mean_size": 3.6, "mean_absolute_difference_in_changes_between_members_as_percent_of_their_mean_size": 31.2}, "B2GP-PLYP-D3(BJ) against ωB97M-V": {"on_each_member's_sign": {"agree": 4, "disagree": 0}, "on_each_pair's_order": {"agree": 5, "disagree": 0, "too_close_to_tell": 1}, "mean_difference": 0.41, "mean_absolute_difference_as_percent_of_the_mean_size": 5.6, "mean_absolute_difference_in_changes_between_members_as_percent_of_their_mean_size": 24.3}, "CCSD(T) against ωB97M-V": {"on_each_member's_sign": {"agree": 3, "disagree": 0}, "on_each_pair's_order": {"agree": 3, "disagree": 0}, "mean_difference": 0.24, "mean_absolute_difference_as_percent_of_the_mean_size": 3.3, "mean_absolute_difference_in_changes_between_members_as_percent_of_their_mean_size": 6.9}}}, {"quantity": "the adiabatic electron affinity, in eV", "methods_and_checks": ["Single points in PySCF, in a triple-zeta basis with diffuse functions (quadruple zeta for CCSD(T)), on ωB97X-D3(BJ) structures, with a shared spin–orbit shift and, unless the value is vertical, zero-point energy. A member may never have been made. Each ion has the lowest form that any start reached. Other isomers weren't searched for, and may lie lower. The check that follows covers only the members that are marked as within it. On 36 measured adiabatic electron affinities of transition metals' compounds (mostly oxides and carbonyls, with only two halides), ωB97M-V is off by a mean of 0.20 eV (9.8%), which passes the limit of 12% that was set beforehand, as do its trends."], "members": [{"member": "Rh(allyl)", "note": "Rh(allyl)⁻ holds its electron so weakly that more diffuse functions might bind it markedly more.", "ωB97M-V": 0.1, "PBE0-D3(BJ)": 0.27, "r²SCAN-D4": 0.36, "B2GP-PLYP-D3(BJ)": 0.23, "CCSD(T)": 0.32}, {"member": "Rh(allyl)(CO)", "ωB97M-V": 0.78, "PBE0-D3(BJ)": 0.89, "r²SCAN-D4": 1.03, "B2GP-PLYP-D3(BJ)": 0.96, "CCSD(T)": 0.94}, {"member": "Rh(allyl)(CO)2", "ωB97M-V": 0.28, "PBE0-D3(BJ)": 0.45, "r²SCAN-D4": 0.6, "B2GP-PLYP-D3(BJ)": 0.44, "CCSD(T)": 0.39}, {"member": "Rh(allyl)(CO)3", "note": "Rh(allyl)(CO)3⁻ has 1 stretched or broken Rh–C bond (3.36 Å). So this value isn't comparable with an intact ion's.", "ωB97M-V": 0.54, "PBE0-D3(BJ)": 0.81, "r²SCAN-D4": 1.04, "B2GP-PLYP-D3(BJ)": 0.71}], "agreement": {"margin": 0.05, "all methods": {"on_each_member's_sign": {"agree": 4, "disagree": 0}, "on_each_pair's_order": {"agree": 5, "disagree": 0, "too_close_to_tell": 1}}, "PBE0-D3(BJ) against ωB97M-V": {"on_each_member's_sign": {"agree": 4, "disagree": 0}, "on_each_pair's_order": {"agree": 6, "disagree": 0}, "mean_difference": 0.18, "mean_absolute_difference_as_percent_of_the_mean_size": 42.4, "mean_absolute_difference_in_changes_between_members_as_percent_of_their_mean_size": 20.9}, "r²SCAN-D4 against ωB97M-V": {"on_each_member's_sign": {"agree": 4, "disagree": 0}, "on_each_pair's_order": {"agree": 5, "disagree": 0, "too_close_to_tell": 1}, "mean_difference": 0.333, "mean_absolute_difference_as_percent_of_the_mean_size": 78.2, "mean_absolute_difference_in_changes_between_members_as_percent_of_their_mean_size": 35.2}, "B2GP-PLYP-D3(BJ) against ωB97M-V": {"on_each_member's_sign": {"agree": 4, "disagree": 0}, "on_each_pair's_order": {"agree": 6, "disagree": 0}, "mean_difference": 0.16, "mean_absolute_difference_as_percent_of_the_mean_size": 37.6, "mean_absolute_difference_in_changes_between_members_as_percent_of_their_mean_size": 7.0}, "CCSD(T) against ωB97M-V": {"on_each_member's_sign": {"agree": 3, "disagree": 0}, "on_each_pair's_order": {"agree": 3, "disagree": 0}, "mean_difference": 0.163, "mean_absolute_difference_as_percent_of_the_mean_size": 42.2, "mean_absolute_difference_in_changes_between_members_as_percent_of_their_mean_size": 16.2}}}, {"quantity": "the peak of the total cross section for ionisation by electrons, in Å²", "methods_and_checks": ["The binary-encounter-Bethe (BEB) model, on PySCF's Hartree–Fock orbitals with its threshold moved to DFT's ionisation energy, or on G₀W₀'s levels from ωB97X-D3(BJ). Both have core potentials beyond Ne. On 1 measured peak cross section of a transition metal's compound, BEB on Hartree–Fock's levels is off by 0.30 Å² (2.0%), but that is too few to judge."], "members": [{"member": "Rh(allyl)", "BEB on Hartree–Fock's levels": 14.9, "BEB on G₀W₀'s levels": 17.5}, {"member": "Rh(allyl)(CO)", "BEB on Hartree–Fock's levels": 16.1, "BEB on G₀W₀'s levels": 18.9}, {"member": "Rh(allyl)(CO)2", "BEB on Hartree–Fock's levels": 17.8, "BEB on G₀W₀'s levels": 20.9}, {"member": "Rh(allyl)(CO)3", "BEB on Hartree–Fock's levels": 19.8, "BEB on G₀W₀'s levels": 23.4}], "agreement": {"BEB on G₀W₀'s levels against BEB on Hartree–Fock's levels": {"on_each_member's_sign": {"agree": 4, "disagree": 0}, "on_each_pair's_order": {"agree": 6, "disagree": 0}, "mean_difference": 3.02, "mean_absolute_difference_as_percent_of_the_mean_size": 17.6, "mean_absolute_difference_in_changes_between_members_as_percent_of_their_mean_size": 20.1}}}, {"quantity": "the mean static electronic polarisability, in Å³", "methods_and_checks": ["ωB97M-V without its VV10 term, in PySCF, with all electrons in x2c-TZVPPall and diffuse functions. The polarisability is the electronic part alone, from the dipole in small static fields. The check that follows covers only the members that are marked as within it. On 16 measured polarisabilities (of hydrides, halides, three metallocenes and OsO4), ωB97M-V is off by a mean of 0.31 Å³ (3.6%), which passes the limit of 6% that was set beforehand, as do its trends."], "members": [{"member": "Rh(allyl)", "ωB97M-V": 10.1}, {"member": "Rh(allyl)(CO)", "ωB97M-V": 12.8}, {"member": "Rh(allyl)(CO)2", "ωB97M-V": 15.0}, {"member": "Rh(allyl)(CO)3", "ωB97M-V": 17.2}]}]}